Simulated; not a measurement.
{"formula": "MoCr3Pd12", "space_group": "P4/mmm", "property": "Bader charges", "method": {"name": "r²SCAN, with Bader's analysis of the density", "program": "our DFT code", "known_error": "In our tests on over 100 crystals, our DFT code's and VASP's mean charges of an element differed by 0.01 e in the median, and by about 0.3 e at most, in perchlorates, where our DFT code's match a calculation with all the electrons."}, "notes": ["Sites are numbered by element in the order of the structure's list, and are given only where an element's atoms differ by 0.05 e or more.", "A Bader charge is not an oxidation state: in a salt it's usually smaller, and in an alloy it also counts how the atoms share the space.", "Our own script averages the atoms' charges, and gives any maximum of the density on a bond between two like atoms of a non-metal or metalloid to those atoms.", "Electrons between the atoms, as in an electride, count as an atom's unless the density has a maximum there.", "The remaining notes are on the crystal's structure and ground state.", "r²SCAN puts the magnetic metals Cr, Fe and Co too low in energy beside many of their compounds, so one that has been made can seem unstable, most of all where that element is among its competing phases.", "r²SCAN can give a metal moments that are too large, or that the real one lacks, and can choose the wrong order."], "values": {"mean_charges_e": {"Mo": 1.07, "Cr": 1.0, "Pd": -0.34}, "charges_of_unlike_sites_e": {"Pd1": -0.3, "Pd2": -0.35, "Pd3": -0.37, "Pd4": -0.32, "Pd5": -0.35}, "mean_basin_volumes_Å3": {"Mo": 13.3, "Cr": 10.9, "Pd": 15.9}}, "structure": {"cell": {"a": 3.895, "c": 15.644}, "sites": [["Mo", "1a", 0, 0, 0], ["Cr", "1b", 0, 0, 0.5], ["Cr", "2g", 0, 0, 0.2534], ["Pd", "1c", 0.5, 0.5, 0], ["Pd", "1d", 0.5, 0.5, 0.5], ["Pd", "2h", 0.5, 0.5, 0.2492], ["Pd", "4i", 0, 0.5, 0.1222], ["Pd", "4i", 0, 0.5, 0.3755]], "relaxed_in": "r²SCAN", "starting_structure": "a calculated one from the Alexandria database"}, "ground_state": {"method": "r²SCAN", "program": "our DFT code", "energy_above_hull_meV_per_atom": 15, "magnetic_order": "antiferromagnetic"}, "run_times": {"this_property": ["Our DFT code, r²SCAN single point with Bader charges (32 atoms, 384 k-points, spin-polarised): 4.5 min on 16 vCPUs (Intel Xeon)."]}}